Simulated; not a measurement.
{"formula": "InAlWO6", "space_group": "P-31c", "property": "lattice thermal conductivity", "of": {"temperature_K": 300}, "method": {"name": "the phonons' Boltzmann equation with three-phonon, four-phonon and isotope scattering, and wave-like tunnelling between branches, on forces from r²SCAN", "program": "The DFT code, phono3py 4.13 and FourPhonon 1.3, with our own scripts for the force constants", "known_error": "In our test of r²SCAN near 300 K on 44 crystals that are bonded in three dimensions, it lay typically 13% above single crystals' measured values and 50% above polycrystals', and one in ten was off by a factor of 2."}, "notes": ["The crystal is taken as perfectly ordered, and any mixing of its elements on one kind of site, as in a solid solution, would usually lower the conductivity, and greatly if their masses differ widely.", "The conductivity is a mean over directions, for the perfect lattice as it is at 0 K, whether or not that survives to this temperature.", "The force constants were fitted to the forces in 78 randomly displaced supercells, with Born charges found by perturbation theory with r²SCAN.", "The strongest bonds set the cubic forces' share, which says little of a loosely held atom.", "The carriers' medians are weighted by the heat that each mode carries, and that of the free path needn't be the product of the other two. These medians follow whichever modes still carry the heat, so more scattering can raise them.", "Branches are counted from the lowest at each wavevector.", "The phonons' mesh has 405 wavevectors, and a listed mode's share of the heat is that of all its equivalent wavevectors together. The modes nearest Γ also stand for the longer waves that the mesh misses, so their shares, and those of the lowest frequencies, depend on the mesh.", "Tunnelling between branches is in the conductivity, and is left out of the shares of the heat and of the medians.", "Wavevectors q are in the reciprocal axes of the conventional cell.", "The values leave out spin–orbit coupling.", "The remaining notes are on the crystal's structure and ground state.", "In a wide-gap oxide of Ti, V, Nb, Ta, Mo or W, the gap in r²SCAN is typically 0 to 15% below the measured edge of absorption, by our tests."], "values": {"conductivity_W_per_m_K": 8.6, "conductivity_by_axis_W_per_m_K": {"a": 8.9, "b": 8.9, "c": 8.0}, "isotopically_pure_conductivity_W_per_m_K": 8.6, "conductivity_in_100_nm_grains_W_per_m_K": 5.4, "conductivity_by_axis_within_one_100_nm_grain_W_per_m_K": {"a": 5.5, "b": 5.5, "c": 5.0}, "frequency_below_which_heat_is_carried_in_100_nm_grains_cm-1": {"50%": 90, "90%": 250}, "percent_of_heat_by_the_lowest_three_branches_in_100_nm_grains": 53, "lattice_thermal_diffusivity_mm2_per_s": 3.2, "isochoric_heat_capacity_MJ_per_m3_K": 2.7, "heat_carriers": {"median_free_path_nm": 48, "median_speed_km_per_s": 3.0, "median_lifetime_ps": 12, "percent_of_heat_capacity_that_carries_half_the_heat": 0.7}, "frequency_below_which_heat_is_carried_cm-1": {"50%": 71, "90%": 178}, "percent_of_heat_by_frequency_cm-1": {"0 to 50": 25, "50 to 100": 47, "100 to 150": 15, "150 to 200": 5, "200 to 250": 2, "250 to 300": 2, "over 300": 4}, "percent_of_heat_by_branch": {"1": 21, "2": 19, "3": 27, "4": 5, "5": 9, "6": 3, "7 to 54": 15}, "modes_that_carry_the_most_heat": [{"branch": 3, "at": "q = (1/9, 0, 0)", "equivalent_wavevectors": 6, "frequency_cm-1": 60, "speed_km_per_s": 6.8, "lifetime_ps": 33, "percent_of_heat": 10.6}, {"branch": 1, "at": "q = (1/9, 0, 1/5)", "equivalent_wavevectors": 12, "frequency_cm-1": 37, "speed_km_per_s": 3.0, "lifetime_ps": 66, "percent_of_heat": 7.1}, {"branch": 3, "at": "q = (0, 0, 1/5)", "equivalent_wavevectors": 2, "frequency_cm-1": 41, "speed_km_per_s": 5.5, "lifetime_ps": 87, "percent_of_heat": 5.6}, {"branch": 3, "at": "q = (1/9, 0, 1/5)", "equivalent_wavevectors": 12, "frequency_cm-1": 71, "speed_km_per_s": 6.2, "lifetime_ps": 12, "percent_of_heat": 5.4}, {"branch": 2, "at": "q = (1/9, 0, 1/5)", "equivalent_wavevectors": 12, "frequency_cm-1": 40, "speed_km_per_s": 3.5, "lifetime_ps": 28, "percent_of_heat": 4.0}, {"branch": 2, "at": "q = (1/9, 0, 0)", "equivalent_wavevectors": 6, "frequency_cm-1": 33, "speed_km_per_s": 3.7, "lifetime_ps": 38, "percent_of_heat": 3.6}, {"branch": 1, "at": "q = (1/9, 0, 0)", "equivalent_wavevectors": 6, "frequency_cm-1": 28, "speed_km_per_s": 3.3, "lifetime_ps": 38, "percent_of_heat": 3.0}, {"branch": 5, "at": "q = (1/9, 0, 2/5)", "equivalent_wavevectors": 12, "frequency_cm-1": 95, "speed_km_per_s": 4.9, "lifetime_ps": 10.0, "percent_of_heat": 2.2}], "heat_capacity_weighted_anharmonic_linewidth_percent_of_frequency": 1.7, "cubic_forces_at_classical_thermal_displacements_percent_of_harmonic": 13, "four_phonon_percent_of_heat_carrying_phonons_scattering": 3, "tunnelling_percent_of_conductivity": 5}, "structure": {"cell": {"a": 4.982, "c": 9.185}, "sites": [["In", "2b", 0, 0, 0], ["Al", "2c", "1/3", "2/3", 0.25], ["W", "2d", "2/3", "1/3", 0.25], ["O", "12i", 0.0027, 0.36, 0.1375]], "relaxed_in": "r²SCAN", "starting_structure": "a calculated one from the Alexandria database"}, "ground_state": {"method": "r²SCAN", "program": "dft", "energy_above_hull_meV_per_atom": 12, "magnetic_order": "none"}, "notes_on_the_results": {"notes": ["The conductivity would be 3% higher without four-phonon scattering, and 1% higher in the relaxation-time approximation.", "Our own correction for the longest sound waves, which phono3py's mesh samples poorly, gives 16% of the conductivity.", "The grains' walls are taken to scatter every phonon. The conductivity in grains includes 0.39 W/(m K) of tunnelling, which was calculated again with the walls' scattering added to the modes' widths. The values by axis within one grain include tunnelling.", "Tunnelling isn't calculated again for the mean values without four-phonon scattering and with one isotope of each element, but is held at 0.39 W/(m K).", "By the fitted force constants, the lowest optical mode at Γ is 104 cm⁻¹, moving the atoms mostly perpendicular to c, with 65% of its kinetic energy on W and 27% on O; and the lowest mode of the waves that double the cell, at A, is 58 cm⁻¹, moving the atoms mostly perpendicular to c, with 45% of its kinetic energy on W, 26% on In and 22% on O. A mode can be low because its atoms are heavy, so these shares needn't show which atom is held most loosely.", "A separate calculation of its harmonic spectrum, by frozen waves, found no imaginary mode at its own wavevectors."]}, "run_times": {"this_property": ["Drawing of randomly displaced supercells: 2 s on 4 vCPUs (AMD EPYC).", "r²SCAN single point, 66 runs: from 7 s (72 atoms, 6 k-points) to 26 s (90 atoms, 2×2×2 k-mesh) on 16 vCPUs (AMD EPYC), summing to 13 min.", "r²SCAN single point, 16 runs (54 atoms): from 16 s (6 k-points) to 26 s (2×2×2 k-mesh) on 4 vCPUs (AMD EPYC), summing to 5.6 min.", "r²SCAN DFPT permittivity and Born charges with their ground state (18 atoms, 75 k-points, further k-points of its own for the field's response): 14 s on 16 vCPUs (AMD EPYC).", "phono3py and FourPhonon, phonon Boltzmann transport with three-phonon scattering and randomly sampled four-phonon processes, after a fit of force constants to given forces (18 atoms, 405 three-phonon q-points): 7.3 min on 16 vCPUs (AMD EPYC).", "Together these used 5.9 vCPU-hours."]}}